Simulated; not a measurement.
{"formula": "Er4YAl15", "space_group": "R-3m", "property": "electric field gradients and quadrupole couplings", "method": {"name": "r²SCAN", "program": "our DFT code", "known_error": "In our tests on 74 crystals, 83 quadrupole couplings of various elements lay typically 10% from the measured ones, and within 25% four times in five, though small ones can be far off."}, "notes": ["The gradients are for atoms at rest. Vzz is the tensor's principal value of largest size. A coupling is the size of eQVzz/h, for the isotope's tabulated quadrupole moment Q (Stone, IAEA, INDC(NDS)-0833, 2021). A site's number counts its element's sites in the structure's order.", "In our tests on five metals of lanthanides with 4f in the core, each relaxed in both codes, our DFT code's and VASP's gradients at atoms other than the lanthanide and Pt differed by up to a quarter, and small ones and their asymmetries by more.", "Any hyperfine field from the 4f moments of Er is left out.", "The remaining notes are on the crystal's structure and ground state.", "Er is calculated as trivalent, with its 4f electrons held in the core, so their moment and levels are left out. Its PAW file is pslibrary's, regenerated with an added f projector that was set by agreement with VASP."], "caution": "Some of these results are doubtful; see the notes after them.", "values": {"sites": {"Er1": {"Vzz_1e21_V_per_m2": null}, "Er2": {"Vzz_1e21_V_per_m2": null}, "Y": {"Vzz_1e21_V_per_m2": 3.81, "asymmetry": 0.0}, "Al1": {"Vzz_1e21_V_per_m2": 1.95, "asymmetry": 0.3, "Vzz_axis": "at 45° to its shortest bond (to Al)", "isotope": "27Al", "quadrupole_coupling_size_MHz": 6.92, "highest_NQR_line_MHz": 2.04}, "Al2": {"Vzz_1e21_V_per_m2": -0.83, "asymmetry": 0.76, "Vzz_axis": "at right angles to c (towards a neighbouring Er)", "isotope": "27Al", "quadrupole_coupling_size_MHz": 2.95, "highest_NQR_line_MHz": 0.812}, "Al3": {"Vzz_1e21_V_per_m2": 2.02, "asymmetry": 0.17, "Vzz_axis": "at 45° to its shortest bond (to Al)", "isotope": "27Al", "quadrupole_coupling_size_MHz": 7.17, "highest_NQR_line_MHz": 2.14}}}, "structure": {"cell": {"a": 6.048, "c": 35.625}, "sites": [["Er", "6c", 0, 0, 0.1311], ["Er", "6c", 0, 0, 0.4001], ["Y", "3a", 0, 0, 0], ["Al", "9e", 0.5, 0, 0], ["Al", "18h", 0.1492, 0.8508, 0.7332], ["Al", "18h", 0.1639, 0.8361, 0.1998]], "relaxed_in": "r²SCAN", "starting_structure": "a calculated one from the Materials Project"}, "ground_state": {"method": "r²SCAN", "program": "our DFT code", "energy_above_hull_meV_per_atom": 3, "magnetic_order_without_4f_moments": "none"}, "notes_on_the_results": {"notes": ["In 10²¹ V/m², Vzz comes out as +2.36 (asymmetry 0.00) at Er1 and −1.95 (asymmetry 0.00) at Er2. That isn't given as a value, since the 4f electrons are frozen as a round shell, which leaves out their own gradient.", "By Löwdin's projections, Al1's p orbital along the axis of Vzz holds 0.61 electrons, and the two across it 0.75 each on average; Al2's p orbital along the axis of Vzz holds 0.75 electrons, and the two across it 0.70 each on average; Al3's p orbital along the axis of Vzz holds 0.61 electrons, and the two across it 0.74 each on average. These counts move charge from anions to cations, so they compare only between sites with like neighbours, and to about 0.03 electron. In our tests an imbalance of under 0.2 electron followed the gradient poorly.", "At Y, a coarser mesh of k-points may change the gradient by up to a quarter, or by 0.04 × 10²¹ V/m² where it is small."]}, "run_times": {"this_property": ["Our DFT code, r²SCAN single point with electric field gradients, 2 runs (20 atoms): 6 s (256 k-points) and 12 s (578 k-points) on 16 vCPUs (AMD EPYC).", "Our DFT code, r²SCAN single point (20 atoms, 256 k-points): 11 s on 16 vCPUs (AMD EPYC).", "Together these used 7.7 vCPU-minutes."]}}